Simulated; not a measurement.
{"formula": "Li3MnH7", "space_group": "Cm", "property": "band gap", "method": {"name": "HSE06, without phonons or spin–orbit coupling", "program": "dft", "known_error": "In our tests on 44 magnetic insulators of 3d metals, HSE06 missed the measured gap, mostly an edge of absorption, by 0.7 eV on average, and was usually too wide."}, "notes": ["Whether the gap is direct is judged in the zone of the magnetic cell, which is twice as large as the crystal's primitive cell and folds its bands.", "Excitations within a partly filled d shell can absorb light far below this gap.", "The remaining notes are on the crystal's structure and ground state.", "r²SCAN can choose the wrong magnetic order, or give one to a crystal that really has none."], "caution": "The crystal's structure or ground state is in some doubt; see the notes after the results.", "structure": {"cell": {"a": 6.711, "b": 7.02, "c": 4.691, "beta": 134.5}, "sites": [["Li", "2a", 0, 0, 0], ["Li", "4b", 0.0331, 0.2686, 0.5139], ["Mn", "2a", 0.5155, 0, 0.9782], ["H", "2a", 0.2164, 0, 0.8329], ["H", "2a", 0.3454, 0, 0.5104], ["H", "2a", 0.6886, 0, 0.4516], ["H", "4b", 0.2353, 0.3709, 0.0489], ["H", "4b", 0.447, 0.2171, 0.9539]], "relaxed_in": "r²SCAN", "starting_structure": "a calculated one from the Alexandria database"}, "values": {"band_gap_eV": 2.82, "gap_type": "direct", "least_direct_gap_eV": 2.82, "sizes_of_the_largest_moments_within_atomic_spheres_μB": {"Mn": 0.87}}, "ground_state": {"method": "r²SCAN", "program": "dft", "energy_above_hull_meV_per_atom": 44, "band_gap_eV": 0.81, "magnetic_order": "antiferromagnetic"}, "notes_on_the_results": {"notes": ["The remaining notes are on the crystal's structure and ground state.", "A non-collinear magnetic order, of which none was calculated, is likely to be lower."]}, "run_times": {"this_property": ["HSE06 single point with band energies (22 atoms, 54 k-points, bands at 8 k-points, spin-polarised): 36 s on 16 vCPUs (Intel Xeon)."]}}